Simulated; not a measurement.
{"formula": "HgInUCl6", "space_group": "P-31c", "property": "effective masses", "method": {"name": "r²SCAN+rVV10 without spin–orbit coupling or phonons, as the bare bands' conductivity masses, averaged over each edge's carriers at 300 K", "program": "The DFT code and BoltzTraP2 26.3.1"}, "notes": ["A carrier's mass is the harmonic mean over directions.", "The distance to the next band is the least at one k-point, among the states within 0.1 eV of the edge.", "The masses are averaged over magnetic domains.", "The moments are held in their order, which a real crystal may have lost at 300 K. Another order, even of nearly the same energy, can halve or double a heavy mass.", "In reality an actinide's 5f bands are much changed by spin–orbit coupling and by correlation, which are left out, so the figures for any edge that is made of them are only a rough guide.", "The remaining notes are on the crystal's structure and ground state.", "A partly filled 5f shell has several states in r²SCAN, and a calculation can end in one that is up to 0.1 eV per atom above the lowest, with another gap and another ranking of the magnetic orders. In our tests against measurement, r²SCAN bound uranium's fluorides and chlorides too strongly, by 0.06 to 0.24 eV per atom, and most at its highest valences.", "The ground state's moments on uranium are the spins alone, without the orbital moments that spin–orbit coupling brings. The real moments on uranium, and their order, may be quite different, or they may vanish.", "r²SCAN puts the filled 5f levels of uranium too high and the empty ones too low, so the real gap may be much wider than r²SCAN's, as it was by 1.5 to 2 eV in our tests of three dioxides.", "With spin–orbit coupling a gap in r²SCAN+rVV10 is usually too narrow, so it needn't be nearer the real one than the gap without.", "r²SCAN+rVV10 can choose the wrong magnetic order, or give one to a crystal that really has none."], "caution": "Some of these results are doubtful; see the notes after them.", "values": {"electron_mass_mₑ": 23, "electron_masses_by_direction_mₑ": {"in the ab plane": 19, "along c": 41}, "electron_density_of_states_mass_mₑ": 15, "effective_density_of_conduction_states_at_300_K_per_cm3": 1.5e+21, "distance_to_the_next_conduction_band_of_its_spin_eV": 0.0, "hole_mass_mₑ": 4.8, "hole_masses_by_direction_mₑ": {"in the ab plane": 9.8, "along c": 2.4}, "hole_density_of_states_mass_mₑ": 4.1, "effective_density_of_valence_states_at_300_K_per_cm3": 2.1e+20, "distance_to_the_next_valence_band_of_its_spin_eV": 0.0}, "structure": {"cell": {"a": 7.812, "c": 11.624}, "sites": [["Hg", "2b", 0, 0, 0], ["In", "2c", "1/3", "2/3", 0.25], ["U", "2d", "2/3", "1/3", 0.25], ["Cl", "12i", 0.0582, 0.4058, 0.6266]], "relaxed_in": "r²SCAN+rVV10", "starting_structure": "a calculated one from the Alexandria database"}, "ground_state": {"method": "r²SCAN+rVV10", "program": "dft", "energy_above_hull_meV_per_atom": 201, "magnetic_order": "antiferromagnetic"}, "notes_on_the_results": {"notes": ["The magnetic cell is twice as large as the crystal's primitive cell. That folds the bands, so the next band can be the same one, brought from another wavevector.", "The remaining notes are on the crystal's structure and ground state.", "The crystal's relaxation moved far from the starting structure.", "The crystal's strongest bonds, judged by their lengths, formed layers before its relaxation, and now form a three-dimensional network.", "The spins lie 7.4 Å or more apart and hardly couple, so they would be paramagnetic at all but the lowest temperatures.", "The ground state's band edges weren't searched for again with spin–orbit coupling, so its gap with that may be too wide."], "on_the_method": {"known_error": "We have no test on magnets or on bands as narrow as its electrons' and holes', whose masses depend strongly on the functional, and whose real carriers often hop as small polarons."}}, "run_times": {"this_property": ["r²SCAN+rVV10 single point with band energies, 8 runs (36 atoms, 48 k-points, spin-polarised): from 67 s (bands at 1 k-point) to 4.7 min (bands at 160 k-points) on 16 vCPUs (Intel Xeon), summing to 26 min.", "BoltzTraP2, band interpolation and Boltzmann transport (36 atoms, 44 bands, 217 irreducible k-points): 7 s on 4 vCPUs (AMD EPYC).", "Together these used 7.0 vCPU-hours."]}}